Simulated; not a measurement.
{"formula": "YPt2Ga3", "space_group": "P6/mmm", "property": "optical response and colour of a metal", "method": {"name": "r²SCAN", "program": "dft", "known_error": "In our tests on 21 metals, its reflectance near 633 nm missed the measured one by 4 percentage points in the median, but by 19 to 28 in copper, TiN and AuAl₂, and in an earlier test by 38 in VN."}, "notes": ["The spectrum is that of independent particles, without local fields or spin–orbit coupling. The free electrons' damping isn't calculated, but taken as 0.1 eV. The transitions between bands are smeared by 0.1 eV, and their lifetimes, which would smooth peaks and dips, are left out.", "A reflectance is a flat surface's at normal incidence, and the colour is that of its mirror reflection in daylight. They and ε are means over polarisations. The film is free-standing and has that mean ε, and the sunlight is AM1.5G. The sphere is far smaller than the wavelength, and a value for a range is a mean over photon energy. The dip is the lowest clear local minimum from 390 to 750 nm, and its place is only rough.", "The lowest plasmon is taken as the first energy at which ε₁ rises through zero with an ε₂ under 2, or under 5 if that zero is sharp. The strongest peak of energy loss can lie far higher. Over 8 eV ε₁ often grazes zero, so the plasmon can be many eV wide, and another zero could have counted. Its energy hasn't been tested against measurement."], "structure": {"cell": {"a": 5.341, "c": 4.231}, "sites": [["Y", "1a", 0, 0, 0], ["Pt", "2c", "1/3", "2/3", 0], ["Ga", "3g", 0.5, 0, 0.5]], "relaxed_in": "r²SCAN", "starting_structure": "a calculated one from the Alexandria database"}, "values": {"unscreened_plasma_energy_of_free_electrons_eV": 5.66, "least_unscreened_plasma_energy_over_polarisations_eV": 5.51, "polarisation_of_plasmon_and_onset": "none, as they are those of the mean ε", "lowest_plasmon_eV": 15.27, "interband_onset_eV": null, "reflectance_percent": {"450 nm": 43, "550 nm": 46, "633 nm": 51, "650 nm": 51}, "permittivity_at_633_nm": {"ε1": -2.3, "ε2": 12}, "dip_in_reflectance": {"wavelength_nm": 410, "reflectance_percent": 37}, "interband_ε2": {"0.5 eV": 86, "0.75 eV": 38, "1 eV": 25, "1.25 eV": 12, "1.5 eV": 12, "2 eV": 11, "3 eV": 10, "5 eV": 9.7}, "plasmonic_quality_−ε1/ε2_at_633_nm": 0.19, "colour_CIELAB": {"L*": 74, "a*": 3, "b*": 5, "C*": 6}, "sunlight_absorbed_by_an_opaque_piece_percent": 39, "daylight_through_a_10_nm_film_percent": 37, "width_of_hyperbolic_range_eV": 0.0, "absorption_of_a_small_sphere_in_water_um2_per_um3": {"400 to 700 nm": 21, "700 to 1350 nm": 7.2}, "mean_interband_ε2_from_800_to_2500_nm": 29}, "ground_state": {"method": "r²SCAN", "program": "dft", "energy_above_hull_meV_per_atom": 84, "magnetic_order": "none"}, "notes_on_the_results": {"notes": ["The free electrons' plasma energy is 5.66 eV (5.5 across c and 6.0 along c). The mean ε₁ first rises through zero at 2.13 eV, but with an ε₂ of 10 that is too damped to count as a plasmon. The lowest zero that is sharp, or has little loss, is the plasmon at 15.27 eV.", "Up to 8 eV, the mean ε₂ of the transitions between bands has local peaks of 13 at 2.5 eV, 14 at 3.5 eV and 11 at 4.8 eV. It is already over 1 at 0.3 eV, the lowest energy that is looked at, so no onset is given. A clear window, in which it stays under 1 just above the plasmon, is looked for only where the plasmon lies under 5 eV.", "At 633 nm, by axis, ε is −6.1 + 12i across c and 5.5 + 11i along c. Depending on the polarisation, it reflects 58% across c and 38% along c, a contrast of 20 points.", "Between 0.5 and 5 eV, a small sphere of it in water absorbs with its most prominent peak at 2.84 eV, where its cross-section for each volume is 26 μm² per μm³ and ε is 0.70 + 7.8i for the polarisation that absorbs most. By 5 eV that cross-section has risen further, to 51. The sphere's plasmon needs ε₁ near −3.5 and a small ε₂.", "From 4.70 eV to 6.50 eV, ε₁ is negative for one polarisation and positive for another, and that is the widest of several such stretches. But to count as hyperbolic it has to be larger in size than ε₂ in both, and no such range is 0.05 eV wide. Within that stretch it comes nearest at 5.84 eV, where ε is 1.8 + 7.5i across c and −4.7 + 7.5i along c."]}, "run_times": {"this_property": ["r²SCAN single point with independent-particle optics (6 atoms, 640 k-points, 92 bands, k·p interpolation between the k-points): 66 s on 4 vCPUs (Intel Xeon)."]}}